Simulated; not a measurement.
{"material": "amorphous SiO₂/largely crystalline HfO₂ with an oxide layer of 75% Ta and 25% Nb", "family": "dipole layers between amorphous silica and largely crystalline hafnia", "design": {"dopant": "Ta", "codopant": "Nb", "share": 25}, "added_cations_1e14_per_cm2": {"Nb": 1.81, "Ta": 5.44}, "method": "Learned potentials made this structure. NEP89 quenched the two films, and PET-MAD relaxed them, and then, with every mass set to 25 u, melted the middle of the stack at 5000 K, held it at 3200 K for 4.5 ps, cooled it to 1400 K in 9 ps and then to 100 K, and relaxed it. r²SCAN at 500 eV (PAW, Γ point, dipole correction) then relaxed it for up to 12 steps, towards 0.12 eV/Å. Atoms tagged 0 stayed where the potentials put them, and those tagged 2 moved as one body. The undoped stacks' and crystalline oxides' values were calculated beforehand in the DFT code, with the same PAW files. A threshold shift is the vacuum step of a blank, which is the same stack with a layer of HfO₂, less this stack's.", "check_against_measurements": "This method missed its check: for six elements, differences between mean shifts were 0.32 V off, where 0.25 was allowed and predicting no change gives 0.44. That supports a large change's direction, and not its size. The other quantities are unchecked. No measured shift was compared for Nb.", "limits": "There is no silicon channel, gate metal or fixed charge, and the layer was put at the interface by hand. The potentials have no explicit long-range electrostatics. PET-MAD's energies favour large dipoles more than r²SCAN's do, so it probably exaggerates differences between layers. The slab's free faces can set its gap. The melt's height is fixed by an assumed volume for each oxide, which the added thickness mostly repeats.", "note": "This is one small glass. Its step scatters from glass to glass by 0.6 to 1.2 V, depending on the layer, so only the mean of many is a prediction. A state's shares are as the DFT code divides it among the atoms, and another division would give other shares.", "zero_of_the_shifts": "The blank only adds HfO₂ to HfO₂, which should shift nothing, yet its vacuum step lies 0.26 ± 0.05 V from that of the stack with no layer, for an unknown cause. So the zero of these shifts is unsure by about that much, and those from the blank were mostly more negative than the measured ones. This layer's mean shift is negative from the blank and positive from the stack with no layer, so the calculation doesn't show which way it moves a threshold.", "threshold_shift_of_all_cells_V": {"mean": -0.196, "standard_error": 0.076, "cells": 127, "mean_from_the_stack_with_no_layer": 0.067}, "r2SCAN": {"vacuum_step_hafnia_less_silica_eV": -1.706, "slab_gap_eV": 3.542, "highest_filled_state_shares": {"Si": 0.01, "O": 0.94, "Hf": 0.03, "Nb": 0.01, "Ta": 0.01}, "lowest_empty_state_shares": {"Si": 0.0, "O": 0.33, "Hf": 0.06, "Nb": 0.58, "Ta": 0.02}, "threshold_shift_V": 0.287, "largest_force_left_eV_per_angstrom": 0.082, "dopants": {"Nb": {"effective_coordination_number": 4.9, "oxygen_bond_angstrom": 1.949, "share_of_its_oxygens_on_Si": 0.27, "share_of_its_oxygens_on_Hf": 0.55}, "Ta": {"effective_coordination_number": 4.66, "oxygen_bond_angstrom": 1.917, "share_of_its_oxygens_on_Si": 0.29, "share_of_its_oxygens_on_Hf": 0.64}}, "Si_O_Si_bridges": 42, "oxygens_on_one_Si": 13, "O_O_bonds": 0}, "structure_from_the_learned_potentials": {"cell_angstrom": [10.5, 10.5, 30.0], "elements": "Si O O Si Si Si Si O O Si Si O Si O O O O O O Si O O Si O O O O Si O Si O Si O O O O O O Si O O O Si O Si O Si Si O Si O Si Si O O Si O O O O O O O Si O Si O O O O O O O O O Hf Hf Hf O O O Hf O Hf O Hf O Hf Hf Hf O O O Hf O O Hf Hf O O Hf Hf O O O Hf O O Hf O O Hf O O O O O Hf Hf O O Hf O O Hf O O Hf Hf O O O O O O O O O O O Hf O O O Nb O Ta O O O O O Ta O O O O O O Ta O Ta O O Ta O Ta O Nb O O O", "tags": "0001100000110101011101100110010111110111010011111000110111100100101010101212122222122221221121121121212111221112112121221122122221112112112111221111111111111111111111111111", "positions_angstrom": [[0.76, 0.581, 6.005], [4.452, 4.374, 8.171], [8.65, 3.185, 6.894], [2.225, 7.08, 14.034], [10.201, 5.387, 10.25], [4.683, 7.5, 6.704], [5.706, 1.906, 6.097], [0.191, 9.733, 6.712], [2.17, 0.05, 5.352], [8.631, 1.666, 6.305], [6.28, 7.405, 10.541], [4.706, 7.748, 10.379], [9.533, 9.768, 7.854], [9.056, 8.061, 13.227], [4.379, 6.017, 6.091], [8.736, 5.654, 14.062], [1.183, 1.844, 6.93], [1.793, 2.041, 11.327], [2.104, 1.197, 14.31], [3.68, 1.552, 14.1], [5.341, 3.475, 5.833], [5.903, 10.454, 9.546], [5.171, 6.732, 13.231], [3.704, 10.429, 7.607], [3.813, 7.754, 8.06], [5.868, 9.997, 12.302], [0.122, 6.799, 9.515], [9.352, 4.511, 7.498], [2.787, 3.875, 6.194], [9.678, 9.367, 12.435], [4.206, 8.718, 5.714], [9.676, 6.538, 13.067], [9.783, 2.611, 11.852], [5.551, 5.495, 14.193], [3.318, 6.171, 18.458], [7.287, 3.055, 13.571], [7.197, 1.58, 5.554], [7.193, 8.705, 10.65], [3.276, 4.321, 9.308], [6.158, 6.566, 11.944], [8.646, 0.603, 7.547], [5.877, 1.7, 17.262], [1.56, 3.396, 7.141], [2.054, 3.38, 8.687], [3.39, 7.395, 9.541], [0.778, 6.467, 13.495], [0.577, 8.315, 9.974], [3.392, 2.125, 11.1], [2.18, 8.382, 9.901], [7.62, 7.162, 7.853], [9.89, 1.242, 5.312], [4.726, 0.668, 8.637], [6.833, 10.309, 10.943], [3.795, 3.647, 10.684], [8.622, 8.436, 7.85], [0.808, 3.189, 11.888], [7.0, 6.636, 9.291], [3.769, 1.231, 9.824], [3.549, 6.878, 13.025], [9.582, 4.357, 9.094], [0.354, 4.46, 6.862], [10.379, 9.575, 9.22], [4.675, 0.869, 5.378], [4.265, 4.461, 6.546], [0.883, 4.504, 10.94], [3.661, 10.243, 5.982], [2.906, 5.858, 9.641], [8.454, 5.859, 7.269], [9.378, 5.903, 11.576], [5.608, 1.663, 7.714], [0.225, 8.563, 11.508], [6.298, 7.531, 6.966], [7.848, 3.348, 19.048], [6.459, 1.445, 24.686], [6.622, 9.878, 16.184], [5.021, 1.444, 23.16], [3.584, 3.112, 20.555], [10.276, 4.939, 23.156], [6.133, 10.193, 22.873], [8.904, 4.938, 24.624], [3.607, 6.699, 22.681], [10.271, 1.443, 23.157], [9.816, 5.733, 18.404], [5.019, 8.445, 23.166], [3.605, 10.197, 22.678], [7.606, 10.192, 24.258], [8.866, 3.184, 22.673], [1.554, 0.399, 18.212], [7.609, 6.692, 24.258], [7.61, 3.189, 24.256], [1.684, 9.524, 16.741], [1.293, 3.589, 13.401], [3.648, 8.449, 24.638], [7.224, 4.639, 14.697], [7.746, 1.548, 20.836], [8.859, 6.694, 22.674], [9.172, 3.043, 20.594], [9.797, 6.703, 20.377], [1.207, 8.444, 24.685], [8.656, 8.21, 17.371], [2.356, 6.694, 24.263], [9.046, 10.386, 20.422], [6.142, 3.192, 22.865], [2.573, 1.454, 19.863], [2.271, 9.458, 19.394], [6.33, 1.604, 19.383], [0.893, 3.191, 22.865], [6.465, 4.94, 24.686], [3.654, 10.189, 20.506], [0.193, 4.101, 16.414], [5.138, 4.616, 16.618], [2.358, 3.191, 24.259], [4.537, 5.016, 21.029], [4.953, 1.432, 21.031], [0.886, 6.693, 22.872], [4.33, 8.278, 20.912], [0.884, 10.195, 22.872], [4.27, 6.52, 16.777], [2.354, 10.195, 24.262], [8.9, 8.444, 24.629], [10.467, 3.236, 18.893], [3.314, 6.544, 20.511], [3.649, 1.444, 24.634], [3.614, 3.19, 22.677], [1.346, 4.935, 18.529], [6.134, 6.694, 22.875], [1.213, 4.941, 24.685], [10.27, 8.444, 23.158], [5.025, 4.941, 23.161], [4.25, 8.61, 16.825], [2.626, 3.685, 17.514], [9.918, 8.61, 20.994], [8.856, 10.194, 22.671], [4.866, 3.089, 19.021], [7.959, 4.846, 16.655], [6.46, 8.443, 24.688], [6.205, 6.875, 17.327], [7.059, 1.486, 11.347], [1.207, 1.447, 24.687], [1.286, 6.663, 19.907], [8.526, 10.255, 17.095], [7.589, 10.432, 18.961], [3.653, 4.942, 24.63], [8.899, 1.438, 24.631], [4.875, 10.292, 17.108], [7.885, 6.845, 19.689], [6.15, 9.838, 14.132], [4.033, 2.759, 15.095], [3.42, 1.019, 17.165], [8.632, 1.865, 16.903], [9.924, 4.859, 21.098], [5.053, 10.367, 18.998], [1.01, 10.106, 15.101], [10.264, 1.407, 21.028], [9.646, 2.376, 14.462], [7.708, 0.362, 14.027], [2.114, 4.368, 20.227], [4.581, 0.277, 14.711], [0.84, 1.382, 16.386], [4.334, 3.006, 17.041], [4.068, 1.765, 12.547], [9.104, 3.494, 17.522], [10.084, 0.031, 18.628], [2.758, 6.446, 15.439], [7.95, 6.624, 17.852], [1.919, 8.674, 14.198], [0.732, 2.807, 15.091], [10.438, 10.454, 13.325], [8.349, 1.706, 12.718], [8.58, 10.31, 11.64], [5.725, 7.996, 14.144], [9.775, 9.783, 15.669]]}, "structure_after_r2SCAN": {"cell_angstrom": [10.5, 10.5, 30.0], "elements": "Si O O Si Si Si Si O O Si Si O Si O O O O O O Si O O Si O O O O Si O Si O Si O O O O O O Si O O O Si O Si O Si Si O Si O Si Si O O Si O O O O O O O Si O Si O O O O O O O O O Hf Hf Hf O O O Hf O Hf O Hf O Hf Hf Hf O O O Hf O O Hf Hf O O Hf Hf O O O Hf O O Hf O O Hf O O O O O Hf Hf O O Hf O O Hf O O Hf Hf O O O O O O O O O O O Hf O O O Nb O Ta O O O O O Ta O O O O O O Ta O Ta O O Ta O Ta O Nb O O O", "tags": "0001100000110101011101100110010111110111010011111000110111100100101010101212122222122221221121121121212111221112112121221122122221112112112111221111111111111111111111111111", "positions_angstrom": [[0.76, 0.581, 6.005], [4.452, 4.374, 8.171], [8.65, 3.185, 6.894], [1.924, 6.9, 13.907], [10.109, 5.381, 10.266], [4.683, 7.5, 6.704], [5.706, 1.906, 6.097], [0.191, 9.733, 6.712], [2.17, 0.05, 5.352], [8.631, 1.666, 6.305], [6.166, 7.264, 10.556], [4.614, 7.708, 10.403], [9.533, 9.768, 7.854], [8.834, 7.999, 13.102], [4.379, 6.017, 6.091], [8.416, 5.617, 13.982], [1.183, 1.844, 6.93], [1.651, 2.042, 11.202], [1.785, 0.969, 14.262], [3.352, 1.325, 14.031], [5.341, 3.475, 5.833], [5.885, 10.341, 9.46], [4.875, 6.563, 13.1], [3.704, 10.429, 7.607], [3.813, 7.754, 8.06], [5.58, 10.021, 12.181], [0.06, 6.797, 9.561], [9.352, 4.511, 7.498], [2.787, 3.875, 6.194], [9.471, 9.305, 12.348], [4.206, 8.718, 5.714], [9.387, 6.457, 12.983], [9.633, 2.539, 11.812], [5.186, 5.406, 14.197], [2.874, 5.824, 18.318], [7.086, 2.972, 13.449], [7.197, 1.58, 5.554], [7.021, 8.572, 10.826], [3.269, 4.314, 9.302], [5.91, 6.263, 11.851], [8.646, 0.603, 7.547], [5.472, 1.325, 17.179], [1.56, 3.396, 7.141], [2.054, 3.38, 8.687], [3.329, 7.379, 9.519], [0.476, 6.311, 13.382], [0.526, 8.314, 9.99], [3.264, 2.099, 11.057], [2.125, 8.364, 9.895], [7.62, 7.162, 7.853], [9.89, 1.242, 5.312], [4.726, 0.668, 8.637], [6.686, 10.225, 10.915], [3.726, 3.622, 10.696], [8.622, 8.436, 7.85], [0.652, 3.125, 11.866], [6.958, 6.626, 9.274], [3.772, 1.217, 9.823], [3.249, 6.723, 12.899], [9.582, 4.357, 9.094], [0.354, 4.46, 6.862], [10.357, 9.581, 9.228], [4.675, 0.869, 5.378], [4.265, 4.461, 6.546], [0.752, 4.518, 11.036], [3.661, 10.243, 5.982], [2.844, 5.84, 9.612], [8.454, 5.859, 7.269], [9.122, 5.851, 11.483], [5.608, 1.663, 7.714], [0.143, 8.583, 11.515], [6.298, 7.531, 6.966], [7.425, 2.948, 18.895], [5.918, 0.988, 24.572], [6.248, 9.583, 16.045], [4.48, 0.987, 23.047], [3.115, 2.693, 20.451], [9.736, 4.482, 23.042], [5.593, 9.736, 22.76], [8.363, 4.481, 24.511], [3.067, 6.242, 22.567], [9.73, 0.986, 23.044], [9.344, 5.317, 18.325], [4.478, 7.988, 23.052], [3.065, 9.74, 22.564], [7.066, 9.735, 24.145], [8.325, 2.727, 22.559], [1.105, 0.078, 18.149], [7.068, 6.235, 24.145], [7.069, 2.732, 24.143], [1.288, 9.22, 16.672], [1.106, 3.406, 13.42], [3.107, 7.992, 24.524], [6.924, 4.535, 14.537], [7.274, 1.116, 20.693], [8.318, 6.237, 22.56], [8.715, 2.602, 20.463], [9.308, 6.26, 20.266], [0.666, 7.987, 24.572], [8.318, 7.81, 17.227], [1.816, 6.237, 24.149], [8.571, 9.936, 20.287], [5.602, 2.735, 22.751], [2.117, 1.061, 19.728], [1.766, 9.079, 19.304], [5.853, 1.145, 19.278], [0.352, 2.734, 22.752], [5.924, 4.483, 24.572], [3.197, 9.731, 20.379], [-0.135, 3.845, 16.434], [4.722, 4.295, 16.619], [1.818, 2.735, 24.146], [4.065, 4.574, 20.928], [4.458, 0.978, 20.925], [0.345, 6.237, 22.759], [3.842, 7.834, 20.809], [0.343, 9.738, 22.758], [3.873, 6.169, 16.642], [1.814, 9.738, 24.148], [8.359, 7.987, 24.515], [10.024, 2.807, 18.781], [2.822, 6.083, 20.384], [3.109, 0.987, 24.521], [3.074, 2.733, 22.563], [0.889, 4.569, 18.369], [5.594, 6.238, 22.761], [0.672, 4.484, 24.572], [9.73, 7.988, 23.044], [4.485, 4.484, 23.048], [3.862, 8.259, 16.64], [2.207, 3.288, 17.403], [9.421, 8.169, 20.882], [8.315, 9.738, 22.558], [4.445, 2.678, 18.962], [7.594, 4.484, 16.49], [5.919, 7.986, 24.575], [5.833, 6.556, 17.109], [6.909, 1.42, 11.309], [0.666, 0.99, 24.573], [0.797, 6.243, 19.787], [8.137, 9.856, 16.966], [7.137, 9.982, 18.822], [3.112, 4.486, 24.517], [8.359, 0.982, 24.518], [4.459, 9.942, 16.936], [7.41, 6.487, 19.541], [5.868, 9.718, 13.979], [3.702, 2.513, 15.043], [3.015, 0.673, 17.04], [8.235, 1.458, 16.771], [9.426, 4.415, 20.987], [4.585, 9.941, 18.855], [0.656, 9.868, 15.058], [9.776, 0.956, 20.916], [9.379, 2.319, 14.443], [7.422, 0.255, 13.932], [1.692, 3.99, 20.073], [4.242, 0.033, 14.609], [0.447, 1.095, 16.302], [3.955, 2.665, 16.986], [3.806, 1.645, 12.525], [8.678, 3.088, 17.395], [9.639, -0.356, 18.516], [2.4, 6.178, 15.285], [7.544, 6.257, 17.709], [1.6, 8.491, 14.103], [0.496, 2.612, 15.077], [10.068, 10.455, 13.296], [8.203, 1.588, 12.672], [8.423, 10.255, 11.5], [5.474, 7.883, 13.864], [9.415, 9.438, 15.539]]}, "run_times": ["melt and quench of 2 cells with the learned potential PET-MAD, 64 runs (172 atoms): 3,466 to 6,627 s each on 4 vCPUs (AMD EPYC, Intel Xeon).", "r²SCAN relaxation, 128 runs (172 atoms): 137 to 808 s each on 16 vCPUs (AMD EPYC, Intel Xeon).", "HSE06 single point, 4 runs (172 atoms): 474 to 618 s each on 16 vCPUs (AMD EPYC)."]}